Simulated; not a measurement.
{"formula": "Zn3V4(PO4)6", "space_group": "P-1", "property": "surface energy and band edges", "of": {"face": "(0 0 1)", "termination": "O, with V at 0.14 Å, O at 0.28 Å and P at 1.05 Å beneath it as cut"}, "method": {"name": "r²SCAN+U (U = 1 eV on V) on a slab, with HSE06 for the band edges that are marked so", "program": "dft", "known_error": "Magnets with a gap are untested, and on ten faces of other crystals ionisation energies were on average 0.8 eV too low in r²SCAN and 0.4 eV off in HSE06, and up to 1.7 and 1.1 too low. No slab in those tests had a U."}, "notes": ["The slab was started in the crystal's magnetic order, and no other was tried at the face.", "The band edges are the crystal's own, and leave out the face's states in the gap.", "The moments are sizes, for each element's outermost atoms, however deep those lie. Each is within a sphere whose radius is about 0.4 of its atom's shortest bond, so a change in that bond at the face changes the value by that alone.", "The cut parts a slightly buckled plane of atoms, and a face that ends in the whole plane can have very different values.", "The cut breaks 8.1 V–O (2.03 to 2.06 Å) and 4.1 Zn–O (2.06 Å) bonds per nm², for the two new faces together.", "The slab is bare and stoichiometric. A learned potential (PET-OMat) chose its cut and starting positions, from which r²SCAN+U relaxed it, with its middle held. A reconstruction may have been missed.", "The remaining notes are on the crystal's structure and ground state.", "In our tests on oxides, the gap in r²SCAN with a U missed measured ones by 0.5 eV on average, and was about as often too wide as too narrow.", "r²SCAN+U can choose the wrong magnetic order, or give one to a crystal that really has none."], "caution": "Some of these results are doubtful; see the notes after them.", "values": {"surface_energy_J_per_m2": 0.8, "ionisation_energy_eV": 5.96, "electron_affinity_eV": 4.26, "ionisation_energy_hse06_eV": 6.84, "electron_affinity_hse06_eV": 3.56, "gap_at_face_eV": 1.38, "filled_surface_states_above_valence_top_eV": 0.32, "tensile_surface_stress_averaged_over_directions_N_per_m": 0.2, "outer_atoms_move_out_from_slab_middle_A": {"O": -0.02}, "moment_within_spheres_of_topmost_atoms_μB": {"V": 1.43}, "their_moment_within_spheres_in_the_crystal_μB": {"V": 1.51}}, "structure": {"cell": {"a": 6.366, "b": 7.861, "c": 9.366, "alpha": 105.64, "beta": 108.58, "gamma": 101.09}, "sites": [["Zn", "1a", 0, 0, 0], ["Zn", "2i", 0.2831, 0.8129, 0.293], ["V", "2i", 0.0444, 0.7148, 0.5223], ["V", "2i", 0.3894, 0.4618, 0.1143], ["P", "2i", 0.0867, 0.5917, 0.8337], ["P", "2i", 0.2277, 0.1437, 0.7683], ["P", "2i", 0.3964, 0.2305, 0.3676], ["O", "2i", 0.0164, 0.1795, 0.6571], ["O", "2i", 0.0628, 0.5416, 0.6548], ["O", "2i", 0.1035, 0.7885, 0.9129], ["O", "2i", 0.1238, 0.5407, 0.1626], ["O", "2i", 0.2151, 0.9428, 0.708], ["O", "2i", 0.2286, 0.201, 0.9409], ["O", "2i", 0.2454, 0.2789, 0.4602], ["O", "2i", 0.2754, 0.0343, 0.2374], ["O", "2i", 0.3075, 0.5427, 0.9197], ["O", "2i", 0.3688, 0.762, 0.5059], ["O", "2i", 0.449, 0.3642, 0.2833], ["O", "2i", 0.4558, 0.2645, 0.7705]], "relaxed_in": "r²SCAN+U (U = 1 eV on V)", "starting_structure": "a measured one from the Crystallography Open Database", "slab": {"atoms": 222, "thickness_A": 24.9, "surface_cell": {"a": 6.37, "b": 15.72, "gamma": 101.1}}}, "ground_state": {"method": "r²SCAN+U", "program": "dft", "energy_above_hull_meV_per_atom": 0, "magnetic_order": "antiferromagnetic"}, "notes_on_the_results": {"notes": ["Those differ slightly, which adds to the error of any difference between the runs, and can by itself fail a check.", "In HSE06 the crystal and the slab may have their open shells in different states, so its band edges are less sure.", "In the slab's middle, the orbitals that have a U started from the crystal's own filling. Near its faces they went on from a thinner slab's, which had started from that too. The free atoms were slightly shaken. Some or all of the outer V ions ended in another filling than the crystal's. The outer ions' other fillings weren't searched, and one may lie lower."]}, "run_times": {"this_property": ["The learned potential PET-OMat, first guess at the structure, which DFT may not use (74 atoms): 22 s on 4 vCPUs (AMD EPYC).", "The learned potential PET-OMat, screening and relaxations of candidate slabs, 5 runs: from 8 s (at most 96 atoms) to 18 min (at most 200 atoms, 7 faces) on 16 vCPUs (AMD EPYC), summing to 30 min.", "r²SCAN+U relaxation in a fixed cell, 8 runs (spin-polarised): from 1.8 min (74 atoms, 6 k-points, cell with vacuum, 7 steps) to 18 min (222 atoms, 6 k-points, cell with vacuum, 8 steps) on 16 vCPUs (AMD EPYC), summing to 60 min.", "r²SCAN+U single point, 15 runs (spin-polarised): from 27 s (74 atoms, 24 k-points) to 18 min (148 atoms, 12 k-points, cell with vacuum) on 16 vCPUs (AMD EPYC), summing to 75 min.", "r²SCAN+U single point (148 atoms, 54 k-points, spin-polarised, cell with vacuum): 62 min on 32 vCPUs (Intel Xeon).", "r²SCAN+U single point with band energies, 4 runs (spin-polarised): from 26 s (74 atoms, 12 k-points, bands at 1 k-point) to 22 min (222 atoms, 8 k-points, bands at 17 k-points, cell with vacuum) on 16 vCPUs (AMD EPYC), summing to 52 min.", "HSE06 single point with band energies (74 atoms, 6 k-points, bands at 3 k-points, spin-polarised): 1.9 min on 32 vCPUs (AMD EPYC).", "HSE06 single point, with its SCF unconverged (148 atoms, 2 k-points, spin-polarised, cell with vacuum): 27 min on 32 vCPUs (Intel Xeon).", "HSE06 single point, 2 runs (148 atoms, 2 k-points, spin-polarised, cell with vacuum): 2.8 to 6.5 h each on 32 vCPUs.", "r²SCAN+U relaxation in a fixed cell (148 atoms, 3 k-points, spin-polarised, cell with vacuum, 10 steps): 2.9 h on 16 vCPUs (AMD EPYC).", "HSE06 single point, unfinished (74 atoms, 4 k-points, spin-polarised, cell with vacuum): 20 h on 16 vCPUs (AMD EPYC).", "Together these used 770 vCPU-hours.", "These runs were for 4 cuts of its faces together."]}}